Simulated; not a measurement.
{"formula": "InTe", "space_group": "C2/m", "property": "electric field gradients and quadrupole couplings", "method": {"name": "r²SCAN+rVV10", "program": "dft", "known_error": "In our tests on 74 crystals, 83 quadrupole couplings of various elements lay typically 10% from the measured ones, and within 25% four times in five, though small ones can be far off."}, "notes": ["The gradients are for atoms at rest. Vzz is the tensor's principal value of largest size. A coupling is the size of eQVzz/h, for the isotope's tabulated quadrupole moment Q (Stone, IAEA, INDC(NDS)-0833, 2021).", "Spin–orbit coupling is left out, which can move the gradients at and beside In and Te. In our tests it moved some heavy elements' by next to nothing, and Bi's in Bi₂Se₃ by over half."], "caution": "The crystal's structure or ground state is in some doubt; see the notes after the results.", "values": {"sites": {"In": {"Vzz_1e21_V_per_m2": -12.5, "asymmetry": 0.29, "Vzz_axis": "towards a neighbouring In", "isotope": "115In", "quadrupole_coupling_size_MHz": 233, "highest_NQR_line_MHz": 38.5}, "Te": {"Vzz_1e21_V_per_m2": -12.8, "asymmetry": 0.54}}}, "structure": {"cell": {"a": 12.181, "b": 4.417, "c": 5.07, "beta": 109.17}, "sites": [["In", "4i", 0.1097, 0, 0.4605], ["Te", "4i", 0.3431, 0, 0.8542]], "relaxed_in": "r²SCAN+rVV10", "starting_structure": "a calculated one from the Alexandria database"}, "ground_state": {"method": "r²SCAN+rVV10", "program": "dft", "energy_above_hull_meV_per_atom": 31, "magnetic_order": "none"}, "notes_on_the_results": {"notes": ["By Löwdin's projections, In's p orbital along the axis of Vzz holds 0.70 electrons, and the two across it 0.52 each on average. These counts move charge from anions to cations, so they compare only between sites with like neighbours, and to about 0.03 electron. In our tests an imbalance of under 0.2 electron followed the gradient poorly.", "The remaining notes are on the crystal's structure and ground state.", "The crystal lies 31 meV per atom above another structure of this formula, one built by analogy with a form of InSe, in space group R3m.", "In r²SCAN+rVV10, a gap as narrow as this crystal's is often half the real one, or less."]}, "run_times": {"this_property": ["r²SCAN+rVV10 single point with electric field gradients (4 atoms, 320 k-points): 11 s on 4 vCPUs (AMD EPYC).", "r²SCAN+rVV10 single point (4 atoms, 320 k-points): 16 s on 4 vCPUs (AMD EPYC).", "Together these used 1.8 vCPU-minutes."]}}